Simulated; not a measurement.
{"property": "capture of carriers at a defect's level", "host": "crystalline InGaZnO₄, with Ga and Zn ordered in rows", "formula": "InGaZnO4", "space_group": "P2/m", "defect": "N on a site of O next to a vacancy of O", "symbol": "N_O–v_O", "level": "(0/-1)", "lies_on": "site 1 of O's 4 kinds (2 Ga and 2 Zn at a mean 1.99 Å in the crystal) and site 3 of O's 4 kinds (2 Ga and 2 Zn at a mean 2.03 Å in the crystal)", "series": ["Capture at the levels of N_O–v_O in crystalline InGaZnO₄, with Ga and Zn ordered in rows", "Capture at the (0/-1) level of N_O in crystalline InGaZnO₄, with Ga and Zn ordered in rows, alone and with a neighbouring defect", "Capture at the (0/-1) level of v_O in crystalline InGaZnO₄, with Ga and Zn ordered in rows, alone and with a neighbouring defect"], "method": "Every value is calculated by DFT, and not measured, in our plane-wave PAW DFT code. Each is under its method's name: the screened hybrid HSE06; DD-r²SCAN, which is r²SCAN with a share of 1/ε∞ = 0.247 of unscreened exact exchange; the middle-range hybrid HISS; or plain r²SCAN, whose gap is too narrow. The cell has 168 sites, on r²SCAN's lattice, with one mean-value k-point and smooth cutoffs centred on 510 eV (HSE06 and HISS) and 540 eV (DD-r²SCAN and r²SCAN). Each charge's start came from a search of many sites, shapes and spins in r²SCAN and HSE06, on an earlier build. HSE06 relaxed those starts. To find two states that a downhill path joins, one charge's structure is then given the other charge and relaxed. Each method relaxed both states at those spins, and followed each along the line through the minima, with closed shells kept unpolarised. Lower electronic states were searched for at both minima's structures, and not at the other points. The points take a looser SCF tolerance than the default, which moved a test's energy by under 0.2 meV. Where the carrier leaves its orbital on the defect, the difference of the two curves is extended as a straight line. Levels have Kumagai and Oba's correction (Phys. Rev. B 89, 195205), and count from that method's own band edges. The ions beyond the cell are added, as a second vibration that a point charge displaces, to the relaxation energies, Huang–Rhys factors, light, barriers and cross-sections. Cross-sections follow Alkauskas, Yan and Van de Walle (Phys. Rev. B 90, 075202), on each method's anharmonic curves. All take HSE06's electron–phonon coupling with the bands within 26 meV of the edge, uncorrected for the cell's charge, and a point charge's Sommerfeld factor at HSE06's harmonic mean mass. That analysis is by our own code. There is no spin–orbit coupling, dispersion term, vibrational entropy or narrowing of the gap by vibrations.", "lab_check": {"result": "This kind missed most of the marks that were set before it was compared with measurements. Only its levels passed. The figures are HSE06's, mostly for Si, Ge and GaN, and no gate oxide or silicon nitride was checked.", "levels": "Passed in HSE06 and DD-r²SCAN, and missed in the other two. 55 of 57 were found, and missed by 0.13 eV on average (10% of the gap), and by up to 0.67. DD-r²SCAN's missed by 0.13, HISS's by 0.18 and r²SCAN's by 0.28. Differences within a host missed by 0.14 eV, which is 90% of their mean size, though those over 0.2 eV had the right sign in 93% of pairs. The only three in oxides (Ga₂O₃ and ZnO) were all about 0.4 eV too shallow (34 to 71% of their depth). HSE06's gaps of GaN and AlN are 8% too narrow, and the other hybrids' 5 to 16% too wide. Oxides' gaps may be further off.", "relaxation_energies": "Missed. 20 were too large by 0.17 eV on average (53% of the measured mean), as an offset and not a factor, and the other hybrids' were larger still. In GaN about 0.07 eV of that comes from how the measured ones are defined. Changes within a host were good to 28%, and those over 0.1 eV had the right sign in 96% of pairs. Ten phonon energies were 37% too low, largely as they leave out the ions beyond the cell.", "light": "Missed. All 16 energies were too low, by 0.45 eV on average (17%; DD-r²SCAN's missed by 12% and HISS's by 11%) and by up to 1.3 in ZnO, though changes over 0.2 eV within a host all had the right sign. Ten widths in GaN were within 11% on average, but their order was unreliable.", "cross_sections": "Missed badly. 30 of 44 got a value. The 16 that release under three times their relaxation energy were off by a median factor of 10, and by up to 10⁵. The other 14 were off by a median factor of about 6,000, and by up to 10¹⁰ or more, nearly all too low, as were all 7 at attractive centres.", "barriers": "Missed. The cross-sections' own had a value for only 11, which missed by 0.02 eV on average, or as much as their size. Of the 16 classical barriers on the curves, 8 were under 0.1 eV, and the rest were 0.12 to 2.3 eV. So a high barrier or a small cross-section here doesn't show that the real capture is slow."}, "known_error": "A random sample, of 69 levels of 25 defects, was repeated in HSE06 in a cell about twice as large, at one k-point. In gaps over 2 eV the levels moved by 0.3% of the gap on average, the relaxation energies by 1.5% of their mean and the barriers by 5% of theirs. In narrower gaps those were 1.3%, 7% and 27%, the last mostly in a few cases. Cross-sections typically moved under twofold, but at worst by over 10⁵ (in Ge). By the later, fuller set of those repeats, about one in nine distances between the minima, and one in seven Huang–Rhys factors, moved by 10% or more. Searching 26 crossings in all coordinates changed their barriers by about 20% of their mean, and lowered 5 by over 0.1 eV. In a small cell, VASP's HSE06 repeated 172 sums of the two relaxation energies to 0.3% of their mean in the wider gaps, and to 0.5% in the narrower. In one more it ended in another electronic state, and was 55% higher. A barrier that rests on an extended curve is rough. Searching 61 defects again, with three times the random moves, found a lower state at 7 of their 183 stable charges (4%).", "definitions": "Q is the mass-weighted distance along the straight line from the higher charge's minimum (x = 0) to the lower's (x = 1). A charge's relaxation energy is its energy at the other's structure above its own minimum. Its phonon energy is from the cell's curvature along Q about that minimum, and its Huang–Rhys factor counts the phonons in its relaxation. A barrier on the curves is the least classical energy at which the two states meet, with the carrier at its band's edge. Tunnelling or a crossing off the line can make a real activation energy far lower, and a repulsive centre's field adds to it. Marcus's is (released − λ)²/4λ, for the mean relaxation energy λ, where the two are within twofold. A capture is inverted if it releases more than the final charge's relaxation energy. Light's energies are vertical ones, between the level and that band's edge. They're given where they lie in the gap and both charges keep the carrier on the defect, and don't show that it glows. A width is at half height, for a Gaussian. It takes one vibration along the line for all those in the cell, and so is narrower than they would give wherever soft and stiff ones both take part. A cross-section is for direct capture by many phonons alone, into one final structure, and is the coefficient over √(3kT/m), with the density-of-states mass. It leaves out capture through excited or hydrogen-like states, other vibrations, Auger capture and light, so a real one can be far larger. The carrier is taken to be in its band, though many oxides trap holes by themselves. A host's atom between the sites, with an empty site beside it, has sometimes just swung aside by about 1 Å, with its bonds whole. A small v is a vacancy.", "notes_with_values_in_HSE06_unless_they_name_another_method": ["Some of these results are doubtful; see the notes after them."], "band_gap_eV": {"HSE06": 3.02, "DD-r²SCAN": 4.08, "HISS": 4.04, "r²SCAN": 1.79}, "level_above_valence_band_eV": {"HSE06": 2.79, "DD-r²SCAN": 3.49, "HISS": 3.5, "r²SCAN": 1.84}, "distance_between_the_minima_u½Å": {"HSE06": 4.28, "DD-r²SCAN": 4.44, "HISS": 4.62, "r²SCAN": 4.23}, "longest_move_of_an_atom_Å": {"HSE06": 0.32, "DD-r²SCAN": 0.34, "HISS": 0.35, "r²SCAN": 0.32}, "part_of_each_relaxation_energy_from_ions_beyond_the_cell_eV": 0.26, "states": [{"charge": 0, "net_spin_μB": 1, "structure_in_HSE06": "One N lies on a 4-fold site of O, with 2 Ga at 1.86 to 1.92 Å and 2 Zn at 1.98 to 2.00 Å. A 4-fold site of O is empty, 2.50 Å from the N.", "relaxation_energy_eV": {"HSE06": 1.1, "DD-r²SCAN": 1.21, "HISS": 1.32, "r²SCAN": 0.92}, "phonon_energy_meV": {"HSE06": 19, "DD-r²SCAN": 19, "HISS": 20, "r²SCAN": 17}, "Huang_Rhys_factor": {"HSE06": 49.0, "DD-r²SCAN": 53.0, "HISS": 57.0, "r²SCAN": 43.0}}, {"charge": -1, "net_spin_μB": 0, "structure_in_HSE06": "One N lies on a 4-fold site of O, with 2 Ga at 1.86 to 1.90 Å and 2 Zn at 1.96 to 2.04 Å. A 4-fold site of O is empty, 2.55 Å from the N. Of the host's other atoms, these have drawn together: Ga–Zn from 3.31 to 2.78 Å.", "relaxation_is_a_rough_one_from_an_extended_curve_in": "r²SCAN", "relaxation_energy_eV": {"HSE06": 0.91, "DD-r²SCAN": 1.0, "HISS": 1.1, "r²SCAN": 0.8}, "phonon_energy_meV": {"HSE06": 21, "DD-r²SCAN": 21, "HISS": 21, "r²SCAN": 20}, "Huang_Rhys_factor": {"HSE06": 34.0, "DD-r²SCAN": 39.0, "HISS": 43.0, "r²SCAN": 31.0}}], "electron_capture": {"reaction": "N_O–v_O(0) + e⁻ → N_O–v_O(-1)", "centre": "neutral", "energy_released_eV": {"HSE06": 0.23, "DD-r²SCAN": 0.59, "HISS": 0.54, "r²SCAN": -0.05}, "barrier_on_the_curves_eV": {"DD-r²SCAN": 0.06, "HISS": 0.09}, "Marcus's_barrier_eV": {"HSE06": 0.15, "DD-r²SCAN": 0.06, "HISS": 0.09, "r²SCAN": 0.24}, "absorbed_light_that_frees_the_carrier_eV": {"HSE06": 1.33, "DD-r²SCAN": 1.8, "HISS": 1.87, "r²SCAN": 0.87}, "direct_multiphonon_cross_section_at_300_K_cm²": {"HSE06": 7.1e-16, "DD-r²SCAN": 5.8e-14, "HISS": 1.3e-14, "r²SCAN": 9.8e-18}, "its_range_among_the_hybrids_in_decades": 1.9, "in_HSE06": {"coupling_eV_per_u½Å": 0.14, "coupling_taken_at": "N_O–v_O(-1)", "Sommerfeld_factor_at_300_K": 1.0, "coefficient_at_300_K_cm³_per_s": 1.7e-08, "cross_section_cm²": {"150 K": 2.1e-17, "450 K": 2.8e-15}, "its_activation_energy_near_300_K_eV": 0.1}}, "hole_capture": {"reaction": "N_O–v_O(-1) + h⁺ → N_O–v_O(0)", "centre": "attractive", "energy_released_eV": {"HSE06": 2.79, "DD-r²SCAN": 3.49, "HISS": 3.5, "r²SCAN": 1.84}, "barrier_rests_on_an_extended_curve_in": "HSE06, DD-r²SCAN, HISS and r²SCAN", "Marcus's_barrier_eV": {"HSE06": 0.8, "DD-r²SCAN": 1.29, "HISS": 1.08, "r²SCAN": 0.28}, "emitted_light_eV": {"HSE06": 1.69, "DD-r²SCAN": 2.28, "HISS": 2.18, "r²SCAN": 0.92}, "its_width_at_0_K_eV": {"HSE06": 0.43, "DD-r²SCAN": 0.45, "HISS": 0.46, "r²SCAN": 0.4}, "doubts_on_the_cross_section": "An attractive centre often captures much faster through its hydrogen-like states.", "direct_multiphonon_cross_section_at_300_K_cm²": {"HSE06": 1e-22, "DD-r²SCAN": "under 1e-24", "HISS": "under 1e-24", "r²SCAN": 1.7e-17}, "in_HSE06": {"coupling_eV_per_u½Å": 0.0043, "coupling_taken_at": "N_O–v_O(0)", "Sommerfeld_factor_at_300_K": 18.0, "coefficient_at_300_K_cm³_per_s": 8.2e-16, "cross_section_cm²": {"150 K": 3.3e-24, "450 K": 2.3e-21}, "its_activation_energy_near_300_K_eV": 0.18}}, "agreement_between_methods": {"the_level_lies": {"in the gap's upper half": "HSE06, DD-r²SCAN and HISS", "outside the gap": "r²SCAN"}, "the_lower_barrier_on_the_curves_is": {"the electron's": "HSE06, DD-r²SCAN and HISS", "neither, within 0.05 eV or both too high": "r²SCAN"}, "the_electron's_capture_is": {"not inverted": "HSE06, DD-r²SCAN, HISS and r²SCAN"}, "the_hole's_capture_is": {"inverted": "HSE06, DD-r²SCAN, HISS and r²SCAN"}, "range_of_λ_among_the_hybrids_as_percent_of_its_mean": 19}, "atoms_in_HSE06": {"orbital_that_takes_the_carrier": "By Löwdin's projections at x = 0.5 and one k-point, which can make like atoms differ, it has 32% on Ga2 (mostly p), 10% on Zn2 (mostly s), 7% on N1 (mostly p) and 5% on O4 (mostly p), and 7% on the half of the atoms that is furthest from the defect.", "bonds_and_near_distances_that_change_most_Å_from_0_to_-1": ["Ga2–Zn2 3.316 → 2.776", "Zn3–Zn2 3.376 → 3.014", "Ga2–Zn3 3.358 → 3.027", "Ga2–O1 2.066 → 2.236", "Zn2–O2 2.171 → 2.300", "Zn2–O7 2.002 → 2.126", "O5–Ga2 1.908 → 1.982", "O4–Ga2 1.934 → 2.004", "O6–Zn2 1.972 → 2.036"], "shortest_distances_between_a_vacancy's_neighbours_Å": ["Ga–Zn 3.32 → 2.78 (3.31 in the perfect crystal)", "Ga–Zn 3.36 → 3.03 (3.31 in the perfect crystal)", "Zn–Zn 3.38 → 3.01 (3.30 in the perfect crystal)", "Ga–Zn 3.24 → 3.18 (3.19 in the perfect crystal)", "Ga–Ga 3.26 → 3.18 (3.08 in the perfect crystal)", "Ga–Zn 3.33 → 3.22 (3.19 in the perfect crystal)"], "columns": "atom | place at x = 0, in Å from the defect's middle | move to x = 1, in Å | moments at x = 0 and 1, in μB | Bader charges likewise", "nearest_atoms": ["N1 | 0.79 -0.45 -0.85 | 0.01 0.00 -0.06 | 0.05 0.00 | -1.60 -1.62", "Ga1 | -0.71 0.45 -1.48 | -0.01 -0.01 -0.05 | 0.03 0.00 | 1.86 1.86", "Ga3 | 0.87 -2.32 -1.28 | 0.00 0.01 -0.03 | 0.01 0.00 | 1.90 1.90", "Zn1 | 2.48 0.45 -1.35 | -0.01 0.00 -0.02 | 0.01 0.00 | 1.29 1.29", "Zn2 | -0.75 2.41 1.20 | -0.06 -0.31 0.03 | 0.13 0.00 | 1.21 1.02", "O1 | -2.30 -0.39 -0.91 | -0.01 0.00 -0.13 | 0.06 0.00 | -1.33 -1.34", "O2 | -0.82 2.27 -0.96 | -0.01 0.00 -0.10 | 0.02 0.00 | -1.34 -1.34", "O3 | 0.87 -2.49 1.00 | -0.01 0.05 0.00 | 0.00 0.00 | -1.35 -1.35", "O4 | -2.40 -0.48 3.09 | -0.02 0.00 0.09 | 0.06 0.00 | -1.32 -1.33", "O5 | -2.37 -2.36 0.94 | 0.05 0.10 0.01 | 0.02 0.00 | -1.34 -1.34", "O6 | -2.47 3.32 0.85 | 0.04 -0.05 0.00 | 0.01 0.00 | -1.34 -1.34", "O7 | 0.99 3.38 0.98 | -0.06 -0.07 0.01 | 0.00 0.00 | -1.34 -1.34"]}, "curves_in_HSE06": {"columns": "x | Q in u½Å | the cell's energy in eV above its own minimum, of N_O–v_O(0) | of N_O–v_O(-1). Brackets mark a point that the curve leaves out, as one charge's electrons are changing their state there or before it, and a dash one that wasn't obtained.", "points": ["-2.55 | -10.92 | 2.689 | –", "-1.93 | -8.27 | 1.388 | (2.398)", "-0.98 | -4.20 | 0.456 | (1.404)", "-0.42 | -1.78 | 0.116 | (1.009)", "0.00 | 0.00 | 0.000 | 0.645", "0.25 | 1.07 | 0.050 | 0.413", "0.50 | 2.14 | 0.205 | 0.205", "0.75 | 3.21 | 0.468 | 0.056", "1.00 | 4.28 | 0.838 | 0.000", "1.40 | 6.00 | (1.630) | 0.180", "1.72 | 7.36 | (2.426) | 0.636", "2.02 | 8.67 | (3.443) | 1.447", "2.31 | 9.90 | – | 2.667"]}, "host_crystal": {"primitive_cell_Å": ["6.6346 0.0248 0.0275", "-1.6479 2.8543 0.0000", "1.6985 0.9806 8.6074"], "supercell_matrix": [[-2, -3, 1], [0, 3, -1], [-1, -3, -1]], "nearest_image_Å": 13.2, "means_over_directions_in_r²SCAN": {"optical_permittivity": 4.05, "static_permittivity": 11.9, "mean_longitudinal_optical_phonon_meV": 70}, "masses_of_one_band_and_valley_in_HSE06": {"electron": {"density_of_states": 0.25, "harmonic_mean": 0.25}, "hole": {"density_of_states": 2.1, "harmonic_mean": 1.7}}}, "notes_on_the_results": {"notes_with_values_in_HSE06_unless_they_name_another_method": ["N_O–v_O(0) is never the lowest charge (a negative U), by at least 0.10 eV: +1 and -1 are equal at 2.89 eV from the valence band's edge, though their lowest states and its own aren't all on one kind of site.", "In r²SCAN the level lies outside the gap, so one of the two charges would give up its carrier to a band."]}, "run_times": ["HSE06 relaxation and search for lower electronic states in our DFT code, 3 runs (167 atoms): 32 to 39 s each on one H200.", "HSE06 in our DFT code: both charges' relaxations, the points of both curves, and the searches for lower electronic states (167 atoms): 206 s on one H200.", "HSE06 relaxation of the perfect supercell, and band edges in the primitive cell, in our DFT code (168 atoms): 20 s on one H200.", "HSE06 electron–phonon couplings with the band edges in our DFT code (167 atoms): 143 s on one H200.", "DD-r²SCAN in our DFT code: both charges' relaxations, the points of both curves, and the searches for lower electronic states (167 atoms): 246 s on one H200.", "DD-r²SCAN relaxation of the perfect supercell, and band edges in the primitive cell, in our DFT code (168 atoms): 27 s on one H200.", "HISS in our DFT code: both charges' relaxations, the points of both curves, and the searches for lower electronic states (167 atoms): 225 s on one H200.", "HISS relaxation of the perfect supercell, and band edges in the primitive cell, in our DFT code (168 atoms): 41 s on one H200.", "r²SCAN in our DFT code: both charges' relaxations, the points of both curves, and the searches for lower electronic states (167 atoms): 676 s on 32 vCPUs (AMD EPYC).", "r²SCAN relaxation of the perfect supercell, and band edges in the primitive cell, in our DFT code (168 atoms): 18 s on 32 vCPUs (AMD EPYC)."]}